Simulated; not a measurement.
{"material": "amorphous Si₆₃La₃₇ oxynitride with 22% N", "nominal_atomic_percent": {"La": 14.04, "N": 13.65, "O": 48.4, "Si": 23.91}, "how_its_cells_were_made": "The learned potential PET-MAD-S 1.6 cooled 6 melts of about 101 atoms (starting temperature 3700 to 4300 K) at 81 to 95 K/ps, with its pressure corrected to DFT's, to 45% of their starting temperature, and then to 300 K in a few ps. VASP, in r²SCAN+rVV10 without spin, then relaxed each glass's atoms and volume at 0 K. Springs kept the hot anions from pairing. So fast a quench leaves more disorder than a real glass has, and the composition may really crystallise or unmix.", "cell": "Number 2 of 6. One cell's values scatter about the glass's.", "atoms_in_the_cell": {"La": 14, "N": 14, "O": 50, "Si": 25}, "structure": {"method": "A learned potential's quench, last relaxed in r²SCAN+rVV10 by our DFT code.", "cubic_cell_side_angstrom": 11.167, "positions_angstrom": {"La": [[10.25, 7.06, 5.76], [3.16, 4.13, 9.93], [5.81, 10.31, 8.04], [10.2, 3.74, 4.18], [7.34, 2.63, 7.97], [7.68, 11.04, 1.27], [9.95, 7.87, 1.96], [9.59, 9.07, 9.37], [4.13, 2.77, 5.96], [11.13, 1.8, 7.57], [7.7, 5.37, 0.08], [3.65, 7.7, 6.49], [5.63, 8.21, 2.96], [2.4, 8.72, 11.01]], "N": [[6.06, 1.17, 5.16], [9.99, 10.72, 2.42], [3.3, 0.2, 1.0], [2.34, 1.2, 5.61], [2.69, 7.35, 4.3], [5.92, 0.87, 10.91], [8.13, 8.89, 6.9], [7.98, 2.76, 10.6], [7.6, 8.25, 1.27], [10.87, 1.4, 4.59], [2.5, 3.0, 0.95], [1.52, 6.36, 7.12], [3.83, 10.52, 9.71], [5.18, 9.39, 0.65]], "O": [[1.91, 0.07, 7.87], [6.27, 6.0, 3.4], [2.34, 9.29, 2.61], [6.74, 10.22, 3.36], [5.39, 3.39, 9.9], [1.6, 2.98, 3.62], [7.81, 0.33, 7.43], [4.18, 3.15, 3.2], [0.45, 5.69, 4.2], [1.77, 9.66, 5.39], [4.28, 1.38, 7.94], [8.77, 5.71, 2.51], [6.79, 3.33, 3.75], [4.8, 5.76, 8.41], [8.68, 5.31, 5.04], [6.05, 3.42, 1.17], [10.04, 4.33, 10.98], [7.96, 7.59, 4.48], [10.32, 7.18, 8.03], [10.81, 1.99, 9.86], [2.68, 4.85, 5.35], [9.53, 10.88, 10.99], [2.42, 3.73, 7.69], [2.64, 5.15, 2.69], [9.09, 10.61, 5.07], [0.69, 5.64, 9.63], [1.19, 8.24, 9.16], [0.22, 9.33, 0.51], [5.79, 1.24, 2.51], [10.2, 10.58, 7.52], [4.64, 8.25, 8.63], [4.22, 10.69, 3.64], [8.44, 1.41, 3.5], [3.46, 6.57, 10.45], [8.43, 2.63, 5.79], [3.86, 10.09, 6.67], [6.03, 7.04, 10.54], [0.44, 6.33, 1.04], [0.73, 0.78, 0.7], [2.44, 1.64, 9.94], [5.91, 4.11, 6.8], [7.21, 9.34, 9.9], [0.25, 3.95, 6.28], [6.55, 6.67, 6.66], [9.58, 6.82, 10.73], [1.8, 0.52, 3.08], [5.7, 8.63, 5.42], [0.1, 8.37, 3.95], [9.43, 3.35, 8.41], [7.35, 5.18, 8.8]], "Si": [[2.49, 10.85, 6.31], [7.12, 8.02, 5.9], [1.67, 8.67, 4.04], [9.74, 0.36, 3.88], [9.59, 3.0, 10.02], [10.85, 5.78, 10.93], [3.0, 10.8, 2.57], [4.67, 10.9, 11.14], [6.27, 5.43, 7.66], [6.54, 8.55, 0.0], [8.81, 10.44, 6.67], [6.31, 2.49, 10.9], [5.72, 0.2, 3.84], [7.43, 2.08, 4.68], [1.34, 1.47, 4.29], [2.07, 5.81, 4.07], [3.16, 0.61, 8.85], [7.81, 5.98, 3.82], [5.69, 2.86, 2.65], [4.72, 6.95, 9.54], [2.18, 1.43, 0.43], [2.7, 3.54, 2.51], [0.68, 6.86, 8.49], [10.76, 10.81, 0.91], [1.62, 4.73, 6.67]]}}, "density": {"method": "The volume that VASP's r²SCAN+rVV10 gave after the learned potential's quench.", "known_error": "It was 4% from the measured density (root mean square) in 45 oxide glasses and dense films.", "g_per_cm3": 4.34}, "thermal_conductivity": {"method": "Calculated by the harmonic theory of Allen and Feldman, in r²SCAN+rVV10 without spin, by our plane-wave PAW DFT code. That relaxed the cell's atoms again at its volume, to 0.003 eV/Å, and found its force constants by perturbation theory, at 500 eV and Γ. They were interpolated to 4×4×4 wavevectors, with the long-ranged forces of the Born charges. A mode's diffusivity sums its couplings to the others by the heat flux, and we gave that sum's delta function a Gaussian's standard deviation of 1.3 meV, which is four spacings of the lower half of the modes. The modes have Bose–Einstein statistics, and the structure is frozen at every temperature. Anharmonicity, the long free paths of sound waves, any electrons' heat and a film's interfaces are left out.", "known_error": "It usually reads low, and it failed its check on films. For about 55 bulk oxide glasses at room temperature, it gave a median 0.8 of the measured value, and 0.65 to 1.1 for eight in ten. About a quarter of those were measured as diffusivities, which we multiplied by our own heat capacities. For 19 oxide and nitride films the median was 0.8 too, but that range was 0.5 to 1.6, and it predicted the changes between one laboratory's films no better than assuming none. In–Zn and In–Ga–Zn oxides read 0.45 to 0.75, and no oxide of Hf or Zr could be checked. Other temperatures are nearly unchecked, and the cold values can be much lower still, as Si₃N₄'s was at 100 K.", "at_300_k_w_per_m_k": 0.689, "along_x_y_and_z_at_300_k_w_per_m_k": [0.681, 0.706, 0.681], "by_temperature_w_per_m_k": {"100 K": 0.344, "150 K": 0.476, "200 K": 0.571, "250 K": 0.639, "300 K": 0.689, "400 K": 0.757, "500 K": 0.797, "600 K": 0.823}}, "dielectric_response": {"method": "Perturbation theory in r²SCAN+rVV10 by our DFT code, on a shifted 2×2×2 mesh, with the ions' part from the harmonic modes at Γ. One soft mode can dominate that part in a cell.", "known_error": "These weren't themselves checked against measurements. In 356 oxide cells both constants were a median 2% above those of a method in VASP, whose static constant erred by about 25% against measured oxides. That one was 1.6 to 1.8 times too high for five of nine films with much La or Zr, and only 0.4 to 0.6 of the four highest measured constants, those of Nb₂O₅, SrTa₂O₆, LaLuO₃ and a bismuth borate.", "electronic_dielectric_constant": 3.49, "static_dielectric_constant": 13.7, "mean_born_charges_e": {"La": 4.01, "N": -2.44, "O": -2.04, "Si": 3.2}}, "run_times": ["r²SCAN+rVV10 relaxation, perturbation theory with a field and Allen–Feldman sums in our DFT code (103 atoms): 519 s on 16 vCPUs (AMD EPYC)."]}